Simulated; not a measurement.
{"formula": "Na6Si3OS8", "space_group": "P2_1/c", "property": "the gap and the moments in a hybrid functional", "method": {"name": "a hybrid functional, starting from the crystal as relaxed in r²SCAN", "program": "dft", "settings": {"hybrid": "B3LYP"}, "run_in": "B3LYP", "as_run": ["The DFT code calculated the crystal as relaxed in r²SCAN, with no atom moved, in B3LYP, which has 20% exact exchange at every range, with parameters fitted to molecules."], "in_general": "Bands and any moments are made self-consistent in the hybrid from the ground state's magnetic order, with atoms held and without spin–orbit coupling. The less a crystal screens, the more exact exchange it needs. In our tests against 125 nonmagnetic solids' measured gaps, HSE06 was mostly nearer where PBE0 gave under 5 eV, which averaged 0.5 too wide. PBE0 was nearer above. Beyond 6.5 eV both fell short. The DFT code gives the levels and the moments, and our own scripts find the band edges among them."}, "notes": ["The DFT code calculated the crystal as relaxed in r²SCAN, with no atom moved, in B3LYP, which has 20% exact exchange at every range, with parameters fitted to molecules."], "structure": {"cell": {"a": 6.798, "b": 14.33, "c": 17.489, "beta": 112.23}, "sites": [["Na", "4e", 0.0105, 0.0744, 0.0888], ["Na", "4e", 0.0712, 0.6521, 0.8626], ["Na", "4e", 0.1024, 0.1861, 0.3256], ["Na", "4e", 0.2739, 0.0622, 0.5277], ["Na", "4e", 0.3485, 0.5011, 0.2919], ["Na", "4e", 0.4592, 0.1726, 0.9869], ["Si", "4e", 0.1911, 0.6462, 0.6509], ["Si", "4e", 0.3043, 0.643, 0.1246], ["Si", "4e", 0.4884, 0.2321, 0.1754], ["O", "4e", 0.1874, 0.7417, 0.1295], ["S", "4e", 0.0869, 0.5381, 0.1229], ["S", "4e", 0.1026, 0.1164, 0.843], ["S", "4e", 0.2092, 0.2464, 0.072], ["S", "4e", 0.2464, 0.6757, 0.3417], ["S", "4e", 0.2863, 0.5622, 0.574], ["S", "4e", 0.4116, 0.141, 0.2603], ["S", "4e", 0.4179, 0.6357, 0.0301], ["S", "4e", 0.4365, 0.6289, 0.775]], "relaxed_in": "r²SCAN", "starting_structure": "a measured one from the Crystallography Open Database"}, "values": {"band_gap_by_B3LYP_in_eV": 4.94}, "notes_on_the_results": {"notes": ["Band gap (B3LYP): 4.94 eV, indirect, from the zone-boundary point k = (0.5, 0, 0) to Γ. The least direct gap is 5.03 eV, at Γ. r²SCAN's own gap is 4.09 eV, and its least direct gap is 4.17 eV. Here k is in the reciprocal axes of the conventional cell."]}, "run_times": {"this_calculation": ["B3LYP single point with band energies (72 atoms, 4 k-points, bands at 7 k-points): 2.2 min on 32 vCPUs (AMD EPYC)."]}}